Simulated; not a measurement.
{"formula": "RbCoO2", "space_group": "I-42d", "property": "effective masses", "method": {"name": "r²SCAN+U without spin–orbit coupling or phonons, as the bare bands' conductivity masses, averaged over each edge's carriers at 300 K", "program": "The DFT code and BoltzTraP2 26.3.1"}, "notes": ["A carrier's mass is the harmonic mean over directions.", "The distance to the next band is the least at one k-point, among the states within 0.1 eV of the edge.", "The masses are averaged over magnetic domains.", "The moments are held in their order, which a real crystal may have lost at 300 K. Another order, even of nearly the same energy, can halve or double a heavy mass.", "These masses can depend strongly on the U, and with the same U two codes differed by a quarter in one of our tests. Real carriers in such a crystal may hop as small polarons, which are left out.", "Coordinates of k are in the reciprocal axes of the conventional cell.", "The remaining notes are on the crystal's structure and ground state.", "In our tests on oxides, the gap in r²SCAN with a U missed measured ones by 0.5 eV on average, and was about as often too wide as too narrow.", "r²SCAN+U can choose the wrong magnetic order, or give one to a crystal that really has none."], "caution": "Some of these results are doubtful; see the notes after them.", "values": {"electron_mass_mₑ": 2.4, "electron_masses_by_direction_mₑ": {"in the ab plane": 2.5, "along c": 2.4}, "electron_density_of_states_mass_mₑ": 2.2, "effective_density_of_conduction_states_at_300_K_per_cm3": 8e+19, "conduction_bottom_at": "zone-boundary point k = (0, 0, 1)", "distance_to_the_next_conduction_band_of_its_spin_eV": 0.73, "hole_mass_mₑ": 7.1, "hole_masses_by_direction_mₑ": {"in the ab plane": 6.4, "along c": 9.1}, "hole_density_of_states_mass_mₑ": 5.9, "effective_density_of_valence_states_at_300_K_per_cm3": 3.6e+20, "valence_top_at": "zone-boundary point k = (0, 0, 1)", "distance_to_the_next_valence_band_of_its_spin_eV": 0.68}, "structure": {"cell": {"a": 5.928, "c": 7.31}, "sites": [["Rb", "4a", 0, 0, 0], ["Co", "4b", 0, 0, 0.5], ["O", "8d", 0.3945, 0.25, 0.125]], "relaxed_in": "r²SCAN+U (U = 2.3 eV on Co)", "starting_structure": "a guess, made by putting other elements into another crystal's structure, and relaxing or resizing it with learned potentials"}, "ground_state": {"method": "r²SCAN+U", "program": "dft", "energy_above_hull_meV_per_atom": 0, "magnetic_order": "antiferromagnetic"}, "notes_on_the_results": {"notes": ["The gap of these bands, 1.34 eV, is well under HSE06's, 2.81, but HSE06 can overstate the gaps of such compounds, so either may be the nearer."], "on_the_method": {"known_error": "We have no test on magnets or on bands as narrow as its holes', whose masses depend strongly on the functional and the U, and whose real carriers often hop as small polarons."}}, "run_times": {"this_property": ["r²SCAN+U single point with band energies, 4 runs (8 atoms, 300 k-points, spin-polarised): from 17 s (bands at 320 k-points) to 36 s (bands at 285 k-points) on 16 vCPUs, summing to 99 s.", "BoltzTraP2, band interpolation and Boltzmann transport (8 atoms, 4 bands, 395 irreducible k-points): 5 s on 4 vCPUs (AMD EPYC).", "Together these used 27 vCPU-minutes."]}}